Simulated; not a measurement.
{"property": "energy of a planar fault", "host": "GaP", "host_structure": "zinc-blende", "fault": "coherent twin boundary on (1 1 1)", "condition": "2×10²⁰ free electrons per cm³", "series": ["The coherent twin boundary on (1 1 1) in zinc-blende GaP, by free carriers"], "definition": "The energy is the excess over the perfect crystal, for each unit of the fault's area. The twin is a rotated one, which keeps the crystal's polarity. The carriers have a uniform background of opposite charge in place of dopants, in the neutral crystal's lattice. The smearing weakens their binding, and a deep level can draw only on the carriers of this short cell.", "method": "r²SCAN, with plane waves and PAW, in a periodic cell of 44 atoms with no vacuum, and two boundaries in its 69 Å. The stacking defines the structure, so none was searched for. The atoms and the cell relaxed along the normal, keeping the threefold symmetry. The plane waves faded out smoothly about a cutoff of 360 eV, with Gaussian smearing of 0.1 eV, and energies are taken to zero width. It was relaxed on 13×13×1 k-points, and its energy is on 26×26×2. The DFT code's search for lower electronic states ran on each final structure, and included magnetic ones. HSE06, PBEsol and LDA repeated it as single points on r²SCAN's structures, at 300, 300 and 300 eV. The structures were scaled by 0.998 for PBEsol and 0.989 for LDA, which brings the pure host to that functional's own volume. HSE06 took the coarser mesh, and its energies add r²SCAN's change from that to the finer one. There is no spin–orbit coupling, and no vibration or temperature. Neighbours are listed out to 2.88 Å, or to 1.22 times the nearest one's distance if that is more.", "known_errors": "Against measured intrinsic, I2 and single Shockley faults in 20 semiconductors, the median error was 10% (6 mJ/m²) in r²SCAN, 11% in HSE06, 18% in PBEsol and 29% in LDA. r²SCAN missed by a factor of 1.7 to 4.6 in ZnO, where it was low, and in GaN, InN, BeO, ZnS and ZnSe, where it was high. Other stackings' energies weren't checked. Cells half as long again moved 14 faults' energies by 1.2 mJ/m² (0.5%) on average, and at most by 9 (2.5%). The effect of strain or of carriers hasn't been checked against measurements.", "fault_energy_mJ_per_m2": {"r2SCAN": 20.0, "HSE06": 17.7, "PBEsol": 15.1, "LDA": 16.5}, "agreement": "The methods agree on the sign. They span 4.9, or 28% of their mean size.", "at_the_fault_r2SCAN": {"energy_for_each_cell_of_the_plane_meV": 16.1, "area_of_that_cell_ang2": 12.87, "on_the_coarser_mesh_mJ_per_m2": 19.2, "expansion_along_the_normal_ang": 0.013, "layers_by_cubic_or_hexagonal_stacking": "ccccchcccccccccchccccc", "nearest_inequivalent_atoms": [{"element": "P", "height_ang": -5.12, "stacking": "cubic", "neighbours_ang": "4 Ga at 2.361", "bader_charge_e": -0.93}, {"element": "Ga", "height_ang": -4.34, "stacking": "cubic", "neighbours_ang": "4 P at 2.361", "bader_charge_e": 0.92}, {"element": "P", "height_ang": -1.98, "stacking": "cubic", "neighbours_ang": "4 Ga at 2.361", "bader_charge_e": -0.93}, {"element": "Ga", "height_ang": -1.19, "stacking": "hexagonal", "neighbours_ang": "3 P at 2.362, 1 P at 2.371", "bader_charge_e": 0.92}, {"element": "P", "height_ang": 1.19, "stacking": "hexagonal", "neighbours_ang": "3 Ga at 2.361, 1 Ga at 2.371", "bader_charge_e": -0.93}, {"element": "Ga", "height_ang": 1.97, "stacking": "cubic", "neighbours_ang": "4 P at 2.361", "bader_charge_e": 0.92}, {"element": "P", "height_ang": 4.33, "stacking": "cubic", "neighbours_ang": "4 Ga at 2.361", "bader_charge_e": -0.92}, {"element": "Ga", "height_ang": 5.12, "stacking": "cubic", "neighbours_ang": "4 P at 2.360", "bader_charge_e": 0.92}]}, "perfect_crystal_r2SCAN": {"space_group": "F-43m (216)", "unstrained_cell_to_which_the_indices_refer": {"a_ang": 5.452, "b_ang": 5.452, "c_ang": 5.452, "alpha": 90.0, "beta": 90.0, "gamma": 90.0}, "bulk_modulus_at_fixed_shape_and_sites_GPa": 88, "unstrained_gap_eV": 1.85, "atoms": [{"element": "P", "neighbours_ang": "4 Ga at 2.361", "bader_charge_e": -0.93}, {"element": "Ga", "neighbours_ang": "4 P at 2.361", "bader_charge_e": 0.92}]}, "structure_r2SCAN": {"space_group": "P6_3mc (186)", "cell_ang": [[3.855, 0.0, 0.0], [1.928, 3.339, 0.0], [0.0, 0.0, 69.276]], "atoms_ang": ["Ga 0.000 0.000 -0.013", "P 0.000 0.000 2.347", "Ga 3.855 2.226 3.135", "P 3.855 2.226 5.495", "Ga 1.928 1.113 6.283", "P 1.928 1.113 8.643", "Ga 0.000 0.000 9.430", "P 0.000 0.000 11.790", "Ga 3.855 2.226 12.578", "P 3.855 2.226 14.936", "Ga 1.928 1.113 15.727", "P 1.928 1.113 18.098", "Ga 3.855 2.226 18.886", "P 3.855 2.226 21.248", "Ga 0.000 0.000 22.033", "P 0.000 0.000 24.395", "Ga 1.928 1.113 25.181", "P 1.928 1.113 27.542", "Ga 3.855 2.226 28.329", "P 3.855 2.226 30.690", "Ga 0.000 0.000 31.477", "P 0.000 0.000 33.838", "Ga 1.928 1.113 34.625", "P 1.928 1.113 36.986", "Ga 3.855 2.226 37.773", "P 3.855 2.226 40.133", "Ga 0.000 0.000 40.921", "P 0.000 0.000 43.281", "Ga 1.928 1.113 44.069", "P 1.928 1.113 46.428", "Ga 3.855 2.226 47.216", "P 3.855 2.226 49.575", "Ga 0.000 0.000 50.365", "P 0.000 0.000 52.737", "Ga 3.855 2.226 53.524", "P 3.855 2.226 55.886", "Ga 1.928 1.113 56.672", "P 1.928 1.113 59.033", "Ga 0.000 0.000 59.819", "P 0.000 0.000 62.181", "Ga 3.855 2.226 62.967", "P 3.855 2.226 65.329", "Ga 1.928 1.113 66.115", "P 1.928 1.113 68.476"]}, "notes_on_the_results": {"doubts": ["In HSE06 the DFT code warned of excitonic_instability. That is a numerical caution on a cell with little or no gap, and not a finding."]}, "run_times": ["r²SCAN relaxation of the perfect crystal, in the DFT code (2 atoms): 7 s on 8 vCPUs (AMD EPYC).", "r²SCAN relaxation of a fault, with single points of it and of the perfect crystal, in the DFT code (44 atoms): 1,857 s on 16 vCPUs (Intel Xeon).", "HSE06 single points on r²SCAN's structures, in the DFT code (44 atoms): 1,803 s on 32 vCPUs (Intel Xeon).", "PBEsol search for the perfect crystal's volume, in the DFT code (2 atoms): 5 s on 8 vCPUs (AMD EPYC).", "PBEsol single points on r²SCAN's structures, in the DFT code (44 atoms): 870 s on 32 vCPUs (Intel Xeon).", "LDA search for the perfect crystal's volume, in the DFT code (2 atoms): 5 s on 8 vCPUs (AMD EPYC).", "LDA single points on r²SCAN's structures, in the DFT code (44 atoms): 501 s on 16 vCPUs (AMD EPYC)."]}